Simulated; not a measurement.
{"formula": "Ba2SrThSe7", "space_group": "Imm2", "property": "spin–orbit splittings at the band edges", "method": {"name": "r²SCAN with spin–orbit coupling", "program": "dft", "known_error": "In our tests on 11 semiconductors with no atom heavier than tellurium, r²SCAN's split-off energies were typically 5% under the measured ones (in Carrier and Wei, arXiv:cond-mat/0403409), while its gaps are usually too narrow, and its spin splittings have had only one test against measurement (Sakano et al., arXiv:1205.3005)."}, "notes": ["The bands, and so the gap, were made self-consistent with spin–orbit coupling, with no atom moved.", "Coordinates of k are in the reciprocal axes of the conventional cell."], "caution": "The crystal's structure or ground state is in some doubt; see the notes after the results.", "values": {"r²SCAN_gap_without_the_coupling_eV": 0.98, "r²SCAN_gap_with_the_coupling_eV": 0.94, "valence_top_at": "near k = (0.54, 0, 0)", "conduction_bottom_at": "zone-boundary point k = (0.5, 0.5, 0)", "valence_spin_splitting_meV": 72, "conduction_spin_splitting_meV": 0, "conduction_spin_splitting_coefficient_α_eV_Å": 0.08}, "structure": {"cell": {"a": 5.749, "b": 12.426, "c": 9.411}, "sites": [["Ba", "4d", 0, 0.2605, 0], ["Sr", "2a", 0, 0, 0.2893], ["Th", "2b", 0, 0.5, 0.3833], ["Se", "2a", 0, 0, 0.9492], ["Se", "4c", 0.2921, 0, 0.586], ["Se", "4d", 0, 0.2647, 0.3427], ["Se", "4d", 0, 0.4045, 0.6838]], "relaxed_in": "r²SCAN+rVV10", "starting_structure": "a calculated one, made by putting other elements into a structure from the Materials Project or the Crystallography Open Database and relaxing it with the learned potential PET-OMat"}, "ground_state": {"method": "r²SCAN+rVV10", "program": "dft", "energy_above_hull_meV_per_atom": 21, "magnetic_order": "none"}, "notes_on_the_results": {"notes": ["Without the coupling, neither edge is a threefold level that lies clear of the other bands, so no split-off energy is given.", "Spins at the valence edge: the band's two branches lie 72 meV apart, with their spins along [0 1 0]. The edge is a valley away from the k-points at which time reversal makes them meet, so it has no linear coefficient. Of such points the band comes nearest to the edge at the zone-boundary point k = (0.5, 0, 0.5), 81 meV lower, near which its branches part by 2αk, with α of 0.10 eV Å roughly along [1 0 −1], under 0.05 along [0 1 0], and next to nothing at right angles to both.", "Spins at the conduction edge: the band's two branches lie within 1 meV of each other. Near the zone-boundary point k = (0.5, 0.5, 0) they part by 2αk, with a linear coefficient α of 0.08 eV Å roughly along [1 0 0], under 0.05 along [0 0 1], and next to nothing at right angles to both. The spins mix Rashba's pattern with a radial one. Their component along any one axis makes up at most 75% of their squared length, with each direction of k weighted by its splitting squared. Rashba's pattern makes up 38% of the spins' squared length, with the same weights.", "The remaining notes are on the crystal's structure and ground state.", "At its size, the gap in r²SCAN+rVV10 is typically 20 to 40% too narrow, by our tests, and can be under half the real one."]}, "run_times": {"this_property": ["r²SCAN single point, 2 runs (11 atoms): 17 s (32 k-points) and 36 s (135 k-points) on 4 vCPUs (Intel Xeon).", "r²SCAN single point with band energies, 2 runs (11 atoms, 32 k-points): 30 s (bands at 22 k-points) and 48 s (bands at 57 k-points) on 4 vCPUs (Intel Xeon).", "r²SCAN+SOC single point with band energies (11 atoms, 32 k-points, with a search for the band edges over many further k-points): 1.7 min on 16 vCPUs (Intel Xeon).", "Together these used 36 vCPU-minutes."]}}